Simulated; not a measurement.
{"formula": "Ca3Pd2Au7", "space_group": "R-3m", "property": "plasma frequency and Fermi velocity", "method": {"name": "r²SCAN", "program": "The DFT code and BoltzTraP2 26.3.1", "known_error": "In our tests on 28 metals, its plasma frequencies missed the measured ones by 13% in the median and were mostly too high, most of all in the magnets Fe and FeSn, at 1.7 and 2.6 times the measured."}, "notes": ["BoltzTraP2 interpolated the bands from 266 irreducible k-points. The sums over the Fermi surface are at 300 K, without spin–orbit coupling. The plasma frequency is Drude's, unscreened. All electrons are taken to have one mean free path λ, which isn't calculated. Correlations that make electrons heavier are left out."], "structure": {"cell": {"a": 5.539, "c": 27.481}, "sites": [["Ca", "3a", 0, 0, 0], ["Ca", "6c", 0, 0, 0.1395], ["Pd", "6c", 0, 0, 0.333], ["Au", "3b", 0, 0, 0.5], ["Au", "18h", 0.165, 0.835, 0.2503]], "relaxed_in": "r²SCAN", "starting_structure": "a calculated one from the Alexandria database"}, "values": {"plasma_frequency_eV": 4.47, "rms_fermi_velocity_1e5_m_per_s": 6.77, "resistivity_times_mean_free_path_1e-16_ohm_m2": 18.0, "lowest_plasma_frequency_eV": 3.88, "highest_plasma_frequency_eV": 4.74, "resistivity_times_mean_free_path_along_best_axis_1e-16_ohm_m2": 16.7, "resistivity_times_mean_free_path_along_worst_axis_1e-16_ohm_m2": 21.3}, "ground_state": {"method": "r²SCAN", "program": "dft", "energy_above_hull_meV_per_atom": 42, "magnetic_order": "none"}, "notes_on_the_results": {"notes": ["The plasma frequency is 4.74 eV in the ab plane and 3.88 along c, with a root mean square of 4.47. On their own k-mesh, these sums have 0.34 states per eV and atom at the Fermi level.", "The resistivity times λ is 16.7 × 10⁻¹⁶ Ω m² in the ab plane and 21.3 along c, with a harmonic mean of 18.0."]}, "run_times": {"this_property": ["r²SCAN single point with band energies (12 atoms, 196 k-points, bands at 42 k-points): 36 s on 4 vCPUs (Intel Xeon).", "r²SCAN single point with band energies, 4 runs (12 atoms, 196 k-points): from 14 s (bands at 266 k-points) to 49 s (bands at 320 k-points) on 16 vCPUs, summing to 1.7 min.", "BoltzTraP2, band interpolation and Boltzmann transport, 3 runs (12 atoms): from 7 s (6 bands, 42 irreducible k-points) to 16 s (7 bands, 98 irreducible k-points) on 4 vCPUs, summing to 36 s.", "Together these used 33 vCPU-minutes."]}}